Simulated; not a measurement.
{"series": "CH2CHCCH2O*, on the clean faces of conductors", "what_changes": "the face", "about": "These values are gathered from the members' own records, and the series may have further members that aren't given here. A pair of members is compared in the methods that have both. The methods disagree on it if two put it in opposite orders, each by more than any stated margin, and it's otherwise too close to tell if one is within that margin. Signs are counted likewise. A percentage is null where the mean size is within the margin. Agreement between methods doesn't show that they're right.", "quantities": [{"quantity": "the energy of 4 CH4(g) + H2O(g) → CH2CHCCH2O* + 6.5 H2(g), in eV", "methods_and_checks": ["Plane-wave PAW DFT. rev-vdW-DF2 made the structures and vibrations, from starts that learned potentials proposed, and r²SCAN+rVV10, optB88-vdW and RPBE are single points on those structures. optB88-vdW is close kin to rev-vdW-DF2, so their agreement shows little, and RPBE has no dispersion, so it binds large fragments too weakly. A star marks what is adsorbed. Each fragment is alone in its cell on a clean face, where a film that grows is crowded and rough. Energies are electronic, with no zero-point energy unless they say so. Against 9 binding energies of H, O and small molecules on Ru, Rh and Ir, derived from measurements, the mean absolute error was 0.33 eV (29% of the mean size) in rev-vdW-DF2, 0.49 (43%) in r²SCAN+rVV10, 0.33 (29%) in optB88-vdW and 0.29 (25%) in RPBE. In rev-vdW-DF2, all of them were too strong. RPBE's error is mostly that of NH₃ and two alkanes, which it binds too weakly or not at all. In rev-vdW-DF2, 7 differences between them of over 0.2 eV (0.61 on average) were 25% off, and 100% had the right sign. So rev-vdW-DF2 missed our pass mark (0.2 eV and 25%, with differences under 50% off and 85% right in sign). Trends between faces are barely tested. No measured case had a halogen, a precursor or a large ligand, or was on Mo or a compound."], "members": [{"member": "Ru(10-11)", "rev-vdW-DF2": 2.32, "r²SCAN+rVV10": 2.58, "optB88-vdW": 2.36, "RPBE": 4.39}, {"member": "Ru(10-15)", "rev-vdW-DF2": 2.65, "r²SCAN+rVV10": 2.87, "optB88-vdW": 2.68, "RPBE": 4.78}], "agreement": {"margin": 0.05, "all methods but RPBE": {"on_each_member's_sign": {"agree": 2, "disagree": 0}, "on_each_pair's_order": {"agree": 1, "disagree": 0}}, "all methods": {"on_each_member's_sign": {"agree": 2, "disagree": 0}, "on_each_pair's_order": {"agree": 1, "disagree": 0}}, "r²SCAN+rVV10 against rev-vdW-DF2": {"on_each_member's_sign": {"agree": 2, "disagree": 0}, "on_each_pair's_order": {"agree": 1, "disagree": 0}, "mean_difference": 0.24, "mean_absolute_difference_as_percent_of_the_mean_size": 9.7, "mean_absolute_difference_in_changes_between_members_as_percent_of_their_mean_size": 12.1}, "optB88-vdW against rev-vdW-DF2": {"on_each_member's_sign": {"agree": 2, "disagree": 0}, "on_each_pair's_order": {"agree": 1, "disagree": 0}, "mean_difference": 0.035, "mean_absolute_difference_as_percent_of_the_mean_size": 1.4, "mean_absolute_difference_in_changes_between_members_as_percent_of_their_mean_size": 3.0}, "RPBE against rev-vdW-DF2": {"on_each_member's_sign": {"agree": 2, "disagree": 0}, "on_each_pair's_order": {"agree": 1, "disagree": 0}, "mean_difference": 2.1, "mean_absolute_difference_as_percent_of_the_mean_size": 84.5, "mean_absolute_difference_in_changes_between_members_as_percent_of_their_mean_size": 18.2}}}]}